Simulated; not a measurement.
{"formula": "CaV2Ir2", "space_group": "I4/mmm", "property": "Mössbauer parameters", "of": {"nucleus": "193Ir"}, "method": {"name": "r²SCAN", "program": "dft", "known_error": "These runs use the DFT code's usual PAW data, as the ground state did."}, "notes": ["The hyperfine field rests on the calculated magnetic order, leaves out its orbital and dipolar parts, which can be as large, and isn't given as a value. It has hardly been tested at this nucleus, and may be several times off.", "Spin–orbit coupling is left out, which can move the gradients at and beside Ir. In our tests it moved some heavy elements' by next to nothing, and Bi's in Bi₂Se₃ by over half.", "The gradients are those of the magnetic state, whose order, uneven filling of the orbitals or slight distortion can give a site a gradient or an asymmetry that the structure's symmetry forbids."], "caution": "The crystal's structure or ground state is in some doubt; see the notes after the results.", "structure": {"cell": {"a": 4.239, "c": 10.127}, "sites": [["Ca", "2a", 0, 0, 0], ["V", "4d", 0, 0.5, 0.25], ["Ir", "4e", 0, 0, 0.3724]], "relaxed_in": "r²SCAN", "starting_structure": "a calculated one from the Alexandria database"}, "values": {"sites": {"Ir": {"isomer_shift_mm_per_s": 2.95, "quadrupole_splitting_mm_per_s": -3.94, "Vzz_1e21_V_per_m2": -25.6, "asymmetry": 0, "Vzz_axis": "along c (towards a neighbouring Ir)", "contact_hyperfine_field_T": null}}}, "ground_state": {"method": "r²SCAN", "program": "dft", "energy_above_hull_meV_per_atom": 42, "magnetic_order": "antiferromagnetic"}, "notes_on_the_results": {"notes": ["The parameters are for atoms at rest. Velocities are for the γ ray of 73 keV. The splitting has the sign of eQVzz, for the ground level's tabulated quadrupole moment Q of +751 mb (Stone, IAEA, INDC(NDS)-0833, 2021).", "At Ir the calculation gives a contact hyperfine field of zero.", "By Löwdin's projections in the DFT code, Ir's d orbitals hold 7.99 electrons, and dxy + dx²−y² − (dxz + dyz)/2 − dz² is 0.00, with z along the axis of Vzz. These counts move charge from anions to cations, so they compare only between sites with like neighbours, and to about 0.03 electron. A positive imbalance makes Vzz more positive, but uneven p orbitals, which aren't counted, often outweigh it.", "The isomer shift is against Ir metal, from the density at the nucleus by a straight line that is fitted to the measured shifts of 7 sites. So few sites make the known error itself unsure, and five of them are complex ions, which we calculated in salts of our own choice.", "The remaining notes are on the crystal's structure and ground state.", "Only some starts reach its moments, and DFT often gives such a metal moments that the real one lacks, so this one's may not be real."]}, "run_times": {"this_property": ["r²SCAN single point with electric field gradients (5 atoms, 4,608 k-points, spin-polarised): 6.2 min on 4 vCPUs (Intel Xeon).", "r²SCAN single point with electric field gradients on a coarser k-mesh as a check (5 atoms, 2,025 k-points, spin-polarised): 1.9 min on 4 vCPUs (Intel Xeon).", "r²SCAN single point (5 atoms, 972 k-points, spin-polarised): 80 s on 4 vCPUs (AMD EPYC).", "Together these used 38 vCPU-minutes."]}}